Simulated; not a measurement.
{"formula": "Pd4In", "space_group": "C2/m", "property": "orbital make-up of the electronic states", "method": {"name": "r²SCAN, with Löwdin's projections of the states", "program": "our DFT code", "known_error": "In our tests on 61 crystals, our DFT code and VASP agreed within 0.05 eV on a centre and 1 point on a share nine times in ten, but another choice of orbitals often changes a share by 10 to 60% of itself, and typically moves a centre by 0.1 eV, or by 0.3 for an early metal's d and 0.7 for a metal's p."}, "notes": ["Our DFT code projects the states on free atoms' orbitals, made orthogonal by Löwdin's method, and our own script averages over energy, so counts and shares are approximate.", "A shell's centre is the mean energy of the middle 80% of its filled states, over all its element's atoms, and its marks are the means around their 10% and 90% points. Its count includes its share of the bonds, so a formally empty shell has one too.", "Energies are from the Fermi level, and states are counted down to −12 eV, or −17 for In 5s and In 5p. A shell may have gaps between its marks, so its centre is a mean and needn't be a level. Weight in a distant band can pull a mark far out, and the centre too.", "Densities of states are of both spins, and are converged to about 5%, except beside narrow peaks and in dips. Those at the Fermi level are averaged over about 0.1 eV, so beside a steep edge they take in its tail.", "The rest of the states lies in shells that aren't named, such as most elements' outer s, or in no orbital, as between the atoms. Most metals' empty p shells aren't projected on, so their neighbours' counts and shares take in part of that weight.", "These states are calculated without spin–orbit coupling, which would split In 5p."], "structure": {"cell": {"a": 7.468, "b": 4.681, "c": 4.926, "beta": 112.63}, "sites": [["Pd", "4i", 0.1989, 0, 0.5923], ["Pd", "4i", 0.3996, 0, 0.1998], ["In", "2a", 0, 0, 0]], "relaxed_in": "r²SCAN", "starting_structure": "a calculated one from the Alexandria database"}, "values": {"filled_shells": {"Pd 4d": {"electrons_per_atom": 9.4, "centre_eV": -2.44, "lower_mark_eV": -4.3, "upper_mark_eV": -0.7}, "In 5s": {"electrons_per_atom": 1.1, "centre_eV": -6.25, "lower_mark_eV": -7.6, "upper_mark_eV": -1.7}, "In 5p": {"electrons_per_atom": 1.9, "centre_eV": -3.55, "lower_mark_eV": -5.1, "upper_mark_eV": -1.0}}, "states_at_the_fermi_level_per_eV_per_atom": 0.36, "mean_states_per_eV_per_atom_in_ranges_from_the_fermi_level": {"−1.5 to 0 eV": 1.66, "−0.3 to 0 eV": 0.63, "0 to 0.3 eV": 0.37, "0 to 1.5 eV": 0.33}, "shares_at_the_fermi_level_percent": {"Pd 4d": 71, "In 5p": 14, "In 5s": 3, "the rest": 12}, "states_at_the_fermi_level_per_eV_per_atom_of_its_element": {"Pd 4d": 0.32, "In 5s": 0.061, "In 5p": 0.26}}, "ground_state": {"method": "r²SCAN", "program": "our DFT code", "energy_above_hull_meV_per_atom": 48, "magnetic_order": "none"}, "notes_on_the_results": {"notes": ["Within 1.5 eV of the Fermi level the density of states, per eV and atom and averaged over about 0.1 eV, is highest (2.77) at −1.10 eV. It stays above half of that from −1.93 to −0.68 eV, which reaches beyond those 1.5 eV. Within 1.5 eV of the Fermi level it is lowest (0.30) at the upper end of that range.", "The remaining notes are on the crystal's structure and ground state.", "The crystal lies 48 meV per atom above another structure of this formula, one from our own calculations in space group I4/m."]}, "run_times": {"this_property": ["Our DFT code, r²SCAN single point with density of states (5 atoms, 648 k-points, 4,335-point k-mesh for the density of states): 20 s on 16 vCPUs (AMD EPYC)."]}}